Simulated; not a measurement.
{"formula": "CuNiCr4Se8", "space_group": "F-43m", "property": "relaxed structure and formation energy", "method": {"name": "r²SCAN", "program": "dft", "known_error": "On magnetic metals in our tests, it missed measured formation enthalpies by 0.08 eV per atom and volumes by 2% on average. Its competing phases and elements may have used any of our builds. Put on one zero, their energies agreed within 0.13 meV per atom in nine of ten, but about one magnetic run in fifty ended in another state."}, "notes": ["The hull is built from a list of measured and predicted phases of these elements, in the same method. Most of those were relaxed by a learned potential and then loosely by DFT, which in a few left the potential's cell as it was.", "In our tests the cohesive energies of 22 transition metals missed by 0.4 eV per atom on average, and a compound carries its elements' errors in proportion.", "The states at the Fermi level are averaged over about 0.1 eV.", "A label such as Se1 counts that element's sites, in the structure's order.", "Our list of phases has no other structure of this formula, so none was compared.", "The relaxed crystal is itself among the listed phases, one from the Materials Project.", "Without a U, r²SCAN can turn an insulating sulfide or selenide with moments into a metal, as r²SCAN did GaV₄S₈ in our tests, though most such metals had no gap in HSE06 either.", "r²SCAN can give a metal moments that are too large, or that the real one lacks, and can choose the wrong order."], "caution": "Some of these results are doubtful; see the notes after them.", "values": {"formation_energy_eV_per_atom": -0.701, "energy_above_hull_meV_per_atom": 2, "cohesive_energy_eV_per_atom": 3.75, "band_gap_eV": 0.0, "states_at_fermi_level_per_eV_per_atom": 0.36, "unenhanced_sommerfeld_coefficient_mJ_per_K2_per_mol_of_atoms": 0.86, "density_g_per_cm3": 5.74, "volume_Å3_per_atom": 19.87, "magnetic_order": "ferrimagnetic", "kind_of_order_is_decided_in_this_method": true, "net_moment_μB_per_formula_unit": 9.32, "dimensions_of_bonding": 3, "is_polar": false, "nearest_neighbours_Å": {"Ni–Se": 2.35, "Cu–Se": 2.38, "Cr–Se": 2.51}, "neighbours": {"Cu": "4 Se at 2.38 Å [CuSe₄ tetrahedron]", "Ni": "4 Se at 2.35 Å [NiSe₄ tetrahedron]", "Cr": "6 Se (3 at 2.51 and 3 at 2.54 Å) [CrSe₆ octahedron, angles 87 to 93°]", "Se1": "1 Ni at 2.35 Å and 3 Cr at 2.54 Å", "Se2": "1 Cu at 2.38 Å and 3 Cr at 2.51 Å"}, "shortest_distances_of_other_pairs_Å": {"Cr–Cr": 3.64}, "lowest_mixture_of_other_formulas": [{"formula": "CuCr2Se4", "space_group": "Fd-3m", "share_of_atoms": 0.5, "formation_energy_eV_per_atom": -0.709, "structure_is_from": "the Materials Project"}, {"formula": "Cr2Se3", "space_group": "R-3", "share_of_atoms": 0.357, "formation_energy_eV_per_atom": -0.834, "structure_is_from": "the Materials Project"}, {"formula": "NiSe", "space_group": "P6_3/mmc", "share_of_atoms": 0.143, "formation_energy_eV_per_atom": -0.348, "structure_is_from": "the Materials Project"}], "energy_above_that_mixture_meV_per_atom": 2}, "structure": {"cell": {"a": 10.362}, "sites": [["Cu", "4a", 0, 0, 0], ["Ni", "4c", 0.25, 0.25, 0.25], ["Cr", "16e", 0.6259, 0.6259, 0.6259], ["Se", "16e", 0.3811, 0.3811, 0.3811], ["Se", "16e", 0.8676, 0.8676, 0.8676]], "relaxed_in": "r²SCAN", "before_relaxation": {"source": "a calculated one from the Materials Project", "space_group": "F-43m", "cell": {"a": 10.333}, "sites": [["Cu", "4a", 0, 0, 0], ["Ni", "4c", 0.25, 0.25, 0.25], ["Cr", "16e", 0.6237, 0.6237, 0.6237], ["Se", "16e", 0.3795, 0.3795, 0.3795], ["Se", "16e", 0.8669, 0.8669, 0.8669]]}}, "notes_on_the_results": {"notes": ["A learned potential took the relaxation's first steps, and DFT finished it. Its relaxation looked for no distortion of lower symmetry, except any that an order of spins or orbitals brings. A separate calculation of its harmonic phonons, in the same method, gave an imaginary mode. That may mean that the crystal would distort at 0 K, but in a metal or a magnet it can also be only an error of that calculation. These values are for the structure as given.", "Through its 4 Se, Cu shares corners with 12 Cr. Through its 4 Se, Ni shares corners with 12 Cr. Through its 6 Se, Cr shares edges with 6 Cr, and corners with 3 Cu and 3 Ni.", "The formation energy is relative to fcc Cu, ferromagnetic fcc Ni, antiferromagnetic bcc Cr and trigonal Se."]}, "run_times": {"relaxation_and_ground_state": ["The learned potential PET-OMat, first guess at the structure, which DFT may not use (14 atoms): 11 s on 4 vCPUs (AMD EPYC).", "r²SCAN single point (14 atoms, 4×4×4 k-mesh, spin-polarised): 8.5 min on 4 vCPUs (Intel Xeon Platinum 8124M).", "r²SCAN single point (28 atoms, 108 k-points, spin-polarised, light settings): 1.8 min on 16 vCPUs (AMD EPYC).", "r²SCAN relaxation (14 atoms, 5×5×5 k-mesh, spin-polarised, 5 steps): 91 s on 4 vCPUs (Intel Xeon Platinum 8124M).", "r²SCAN single point, 8 runs: from 17 s (14 atoms, 6×6×6 k-mesh, light settings) to 3.2 min (28 atoms, 108 k-points, spin-polarised, light settings) on 4 vCPUs, summing to 11 min.", "r²SCAN single point, 2 runs (14 atoms, 6×6×6 k-mesh, spin-polarised, light settings): 22 s each on 16 vCPUs (AMD EPYC).", "r²SCAN single point with band energies (14 atoms, 7×7×7 k-mesh, bands at 47 k-points, spin-polarised): 33 s on 16 vCPUs (AMD EPYC).", "Together these used 2.3 vCPU-hours."]}}